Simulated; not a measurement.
{"formula": "Sr7Mg", "space_group": "Fm-3m", "property": "magnetic moments under pressure", "method": {"name": "r²SCAN, from cells of slightly less and more volume with the shape and atoms relaxed, at 0 K", "program": "dft", "known_error": "In our tests of r²SCAN on three strongly magnetic metals, the net moment's fall with pressure was within 12% of the measured one in two of them, but three times too small in YFe₂, and in 29 crystals whose d ln m/d ln V was 1 or more, another meta-GGA found no magnetic order in half, and typically differed by a factor of two in the rest."}, "caution": "Some of these results are doubtful; see the notes after them.", "structure": {"cell": {"a": 11.85}, "sites": [["Sr", "4a", 0, 0, 0], ["Sr", "24d", 0, 0.25, 0.25], ["Mg", "4b", 0.5, 0.5, 0.5]], "relaxed_in": "r²SCAN", "starting_structure": "a calculated one from the Alexandria database"}, "values": {"log_moment_slope_with_log_volume": null, "hydrostatic_bulk_modulus_GPa": null}, "ground_state": {"method": "r²SCAN", "program": "dft", "energy_above_hull_meV_per_atom": 64, "magnetic_order": "antiferromagnetic"}, "notes_on_the_results": {"notes": ["The moments end in another state, even with no strain, so the numbers that follow may be far off, and don't count as results. With 2% less and more volume (steps of 0.02 in ln V), and the shape and atoms relaxed, in the same magnetic order, the pressure changes by +0.26 and −0.25 GPa, which is a bulk modulus of 12.6 GPa. The integral of the spin density's size, which is 0.45 μB per atom, changes by −0.47% when squeezed and by +0.41% when stretched, so d ln m/d ln V is 0.22.", "Its elastic constants didn't settle whether the structure is mechanically stable, and these results are for it with its symmetry kept.", "The remaining notes are on the crystal's structure and ground state.", "Only some starts reach its moments, and DFT often gives such a metal moments that the real one lacks, so this one's may not be real.", "In its magnetic order, a distortion strains the crystal by up to 0.6% and shifts atoms by up to 0.02 Å, which is averaged out in the structure that is given."]}, "run_times": {"this_property": ["r²SCAN relaxation in a fixed cell, 5 runs (32 atoms, 100 k-points, spin-polarised): from 4.3 min to 5.0 min (both of those: 2 steps) on 16 vCPUs, summing to 23 min."]}}